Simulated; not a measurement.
{"formula": "Au5Zn3", "space_group": "Immm", "property": "Mössbauer parameters", "of": {"nucleus": "197Au"}, "method": {"name": "r²SCAN", "program": "dft", "known_error": "Those of linear gold(I) were 11 to 38% too small, and those of square-planar gold(III) up to 1.9 mm/s off, most of all where the measured one is near zero."}, "notes": ["Spin–orbit coupling is left out, which can move the gradients at and beside Au. In our tests it moved some heavy elements' by next to nothing, and Bi's in Bi₂Se₃ by over half.", "Where the asymmetry is near 1, the signs and Vzz's axis say little."], "structure": {"cell": {"a": 3.623, "b": 4.229, "c": 16.896}, "sites": [["Au", "2a", 0, 0, 0], ["Au", "4i", 0, 0, 0.2426], ["Au", "4j", 0.5, 0, 0.382], ["Zn", "2c", 0.5, 0.5, 0], ["Zn", "4j", 0.5, 0, 0.1257]], "relaxed_in": "r²SCAN", "starting_structure": "a calculated one from the Alexandria database"}, "values": {"sites": {"Au1": {"isomer_shift_mm_per_s": null, "quadrupole_splitting_mm_per_s": 1.24, "Vzz_1e21_V_per_m2": 11.6, "asymmetry": 0.16, "Vzz_axis": "along a"}, "Au2": {"isomer_shift_mm_per_s": null, "quadrupole_splitting_mm_per_s": 0.88, "Vzz_1e21_V_per_m2": 7.2, "asymmetry": 0.99}, "Au3": {"isomer_shift_mm_per_s": null, "quadrupole_splitting_mm_per_s": 1.07, "Vzz_1e21_V_per_m2": 9.73, "asymmetry": 0.46, "Vzz_axis": "along a"}}}, "ground_state": {"method": "r²SCAN", "program": "dft", "energy_above_hull_meV_per_atom": 19, "magnetic_order": "none"}, "notes_on_the_results": {"notes": ["The parameters are for atoms at rest. Velocities are for the γ ray of 77.3 keV. The splitting has the sign of eQVzz, for the ground level's tabulated quadrupole moment Q of +547 mb (Stone, IAEA, INDC(NDS)-0833, 2021). A site's number counts its element's sites in the structure's order.", "At Au1 the isomer shift comes out as +1.60 mm/s.", "At Au2 the isomer shift comes out as +0.42 mm/s.", "At Au2 the asymmetry is so near 1 that the quadrupole splitting and Vzz have no sign.", "At Au3 the isomer shift comes out as +1.23 mm/s.", "By Löwdin's projections in the DFT code, Au1's d orbitals hold 9.78 electrons, and dxy + dx²−y² − (dxz + dyz)/2 − dz² is −0.01, with z along the axis of Vzz; Au2's d orbitals hold 9.77 electrons, and dxy + dx²−y² − (dxz + dyz)/2 − dz² is +0.01, with z along the axis of Vzz; Au3's d orbitals hold 9.78 electrons, and dxy + dx²−y² − (dxz + dyz)/2 − dz² is −0.01, with z along the axis of Vzz. These counts move charge from anions to cations, so they compare only between sites with like neighbours, and to about 0.03 electron. A positive imbalance makes Vzz more positive, but uneven p orbitals, which aren't counted, often outweigh it.", "The isomer shift is against a source in Pt, from the density at the nucleus by a straight line that is fitted to the measured shifts of 12 sites. It misses those by nearly a fifth of their range, so the shift isn't given as a value.", "The remaining notes are on the crystal's structure and ground state.", "The crystal lies 19 meV per atom above another structure of this formula, one from the Materials Project in space group Ibam."]}, "run_times": {"this_property": ["r²SCAN single point with electric field gradients (8 atoms, 3,072 k-points): 42 s on 4 vCPUs (Intel Xeon).", "r²SCAN single point with electric field gradients on a coarser k-mesh as a check (8 atoms, 1,620 k-points): 76 s on 4 vCPUs (Intel Xeon).", "r²SCAN single point (8 atoms, 675 k-points): 75 s on 4 vCPUs (Intel Xeon).", "Together these used 13 vCPU-minutes."]}}